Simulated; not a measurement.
{"formula": "Sr2Ir4Sn3Ge", "space_group": "P-4m2", "property": "band gap", "method": {"name": "HSE06, without phonons or spin–orbit coupling", "program": "dft", "known_error": "In our tests HSE06 closed several narrow gaps, of up to 0.3 eV, and an optical one of 0.75 eV. A zero can also be false where the real crystal has a lower symmetry."}, "values": {"band_gap_eV": 0.0, "band_gap_with_spin_orbit_eV": null}, "structure": {"cell": {"a": 4.462, "c": 10.794}, "sites": [["Sr", "2g", 0, 0.5, 0.2502], ["Ir", "1a", 0, 0, 0], ["Ir", "1b", 0.5, 0.5, 0], ["Ir", "2g", 0, 0.5, 0.6223], ["Sn", "1c", 0.5, 0.5, 0.5], ["Sn", "2g", 0, 0.5, 0.8692], ["Ge", "1d", 0, 0, 0.5]], "relaxed_in": "r²SCAN", "starting_structure": "a calculated one from the Alexandria database"}, "ground_state": {"method": "r²SCAN", "program": "dft", "energy_above_hull_meV_per_atom": 54, "band_gap_eV": 0.0, "band_gap_with_spin_orbit_eV": 0.0, "magnetic_order": "none"}, "notes_on_the_results": {"notes": ["HSE06 with spin–orbit coupling wasn't run, since so plain a metal would have no gap with it either."]}, "run_times": {"this_property": ["HSE06 single point with band energies (10 atoms, 72 k-points, bands at 8 k-points): 35 s on 16 vCPUs (AMD EPYC)."]}}